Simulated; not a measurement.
{"formula": "Ca3In2O6", "space_group": "Pmc2_1", "property": "spontaneous polarisation and its reversal", "method": {"name": "r²SCAN, by the Berry phase along a path from a relaxed non-polar structure, at 0 K", "program": "The DFT code, with our own scripts for that structure, the path, the branch and the barrier", "known_error": "In our tests on 22 ferroelectric phases, the polarisation at 0 K was typically 28% from the one measured at finite temperature and usually too high, by half or more in all five with barriers under 5 meV per atom. At worst it was 6.6 times the measured one in SrBi₂Ta₂O₉ and 3.5 times in Sn₂P₂S₆, or 1.9 and 2.3 times other published values, which we took up only after seeing those misses. No measurement tests the barrier or the field."}, "notes": ["The polarisation is the change from the reference, a non-polar structure halfway to the reversed crystal, on the one branch that the Berry phase follows over 9 points of a path from there to the crystal, which are interpolated and not relaxed. It is the charge that this route carries, and one that moves other atoms, or turns whole molecules, can give another size or the opposite sign.", "The reference was relaxed with its symmetry held, and is given with its own axes, origin and order of sites.", "The ideal field comes from the path's steepest slope of the energy against the polarisation, with the whole crystal turning over at once. Real crystals switch at far lower fields, by moving the walls between domains, if they don't break down first.", "Of six far references that were found, DFT was given only the two that a learned potential, PET-OMat, chose after relaxing each itself. No value here is the potential's.", "References were sought only in the crystal's primitive cell. An antipolar order that needs a larger cell wasn't tried, and could lie far lower, even below the crystal.", "The remaining notes are on the crystal's structure and ground state.", "The gap in r²SCAN is typically 20 to 30% too narrow, by our tests."], "caution": "Some of these results are doubtful; see the notes after them.", "values": {"spontaneous_polarisation_μC_per_cm2": 45.2, "switching_barrier_upper_bound_meV_per_atom": 54.3, "polar_well_depth_upper_bound_meV_per_atom": 3.6, "ideal_switching_field_upper_bound_MV_per_cm": 58.7, "its_components_along_the_axes_μC_per_cm2": {"c": 45.2}, "quanta_between_branches_μC_per_cm2": {"c": 45.6}, "shifts_along_the_polarisation_Å": {"Ca1": 0.4, "Ca2": 0.42, "Ca3": 0.32, "Ca4": 0.24, "Ca5": 0.55, "Ca6": 0.38, "In1": 0.14, "In2": 0.1, "In3": 0.78, "In4": 0.19, "O1": 0.05, "O2": 0.11, "O3": 0.1, "O4": -0.05, "O5": -0.15, "O6": 0.09, "O7": 0.13, "O8": 0.08, "O9": -0.03, "O10": 0.01, "O11": -0.04, "O12": -0.3}, "reference_band_gap_eV": 2.73, "reference_energy_above_the_crystal_meV_per_atom": 3.6, "reference_structure": {"space_group": "C2/m", "cell": {"a": 10.938, "b": 3.229, "c": 17.487, "beta": 107.97}, "sites": [["Ca", "2a", 0, 0, 0], ["Ca", "2d", 0, 0.5, 0.5], ["Ca", "4i", 0.0822, 0, 0.7014], ["Ca", "4i", 0.3822, 0, 0.8084], ["In", "4i", 0.2799, 0, 0.591], ["In", "4i", 0.3119, 0, 0.092], ["O", "4i", 0.0432, 0, 0.8791], ["O", "4i", 0.1307, 0, 0.4644], ["O", "4i", 0.2713, 0, 0.2001], ["O", "4i", 0.3345, 0, 0.9641], ["O", "4i", 0.3357, 0, 0.3794], ["O", "4i", 0.434, 0, 0.6976]]}}, "structure": {"cell": {"a": 3.22, "b": 10.916, "c": 16.593}, "sites": [["Ca", "2a", 0, 0.1092, 0.0013], ["Ca", "2a", 0, 0.1312, 0.3954], ["Ca", "2a", 0, 0.3714, 0.6928], ["Ca", "2b", 0.5, 0.1533, 0.1881], ["Ca", "2b", 0.5, 0.3405, 0.903], ["Ca", "2b", 0.5, 0.3868, 0.5], ["In", "2a", 0, 0.0972, 0.7735], ["In", "2a", 0, 0.3824, 0.088], ["In", "2a", 0, 0.4002, 0.3122], ["In", "2b", 0.5, 0.1261, 0.5937], ["O", "2a", 0, 0.0018, 0.1404], ["O", "2a", 0, 0.1995, 0.8792], ["O", "2a", 0, 0.2543, 0.5589], ["O", "2a", 0, 0.2952, 0.2063], ["O", "2a", 0, 0.4684, 0.9656], ["O", "2b", 0.5, 0.0396, 0.4799], ["O", "2b", 0.5, 0.033, 0.3018], ["O", "2b", 0.5, 0.2075, 0.7137], ["O", "2b", 0.5, 0.25, 0.0509], ["O", "2b", 0.5, 0.2954, 0.3728], ["O", "2b", 0.5, 0.4691, 0.7919], ["O", "2b", 0.5, 0.4896, 0.6198]], "relaxed_in": "r²SCAN", "starting_structure": "a calculated one from the Materials Project"}, "ground_state": {"method": "r²SCAN", "program": "dft", "energy_above_hull_meV_per_atom": 30, "magnetic_order": "none"}, "notes_on_the_results": {"notes": ["Those differ slightly, which adds to the error of any difference between the runs, and can by itself fail a check.", "The shifts of the crystal's sites run from the reference to the crystal, and are measured from the mean of the O atoms. The largest shift in any direction is 1.57 Å, of In.", "The path has a hump, 43% of the way from the crystal to the reference. It may be far smaller or absent on a better path, and another route could be easier. Without the hump, the barrier would be the reference's own height.", "The path has a gap at every point that was calculated.", "The search went on to far references, which take a large shear, or a shift of over 1.2 Å for some atom or 0.56 Å as a root mean square. Their paths' values are printed only for comparison, since a real crystal may well not switch by so long a route.", "A far one, in space group C2/m, lies 3.6 meV per atom above the crystal. Its unrelaxed path's barrier is 743 meV per atom, and it carries 137 μC/cm².", "A far one, in space group Cmcm, lies 7.1 meV per atom above the crystal. Its unrelaxed path's barrier is 774 meV per atom, and it carries 136 μC/cm²."]}, "run_times": {"this_property": ["r²SCAN relaxation, 15 runs (44 atoms): from 19 s (20 k-points, 4 steps) to 52 s (16 k-points, 15 steps) on 16 vCPUs (AMD EPYC), summing to 7.9 min.", "r²SCAN single point, 3 runs (22 atoms): from 13 s (160 k-points) to 27 s (168 k-points) on 16 vCPUs (AMD EPYC), summing to 58 s.", "r²SCAN single point with band energies, 5 runs (22 atoms, 40 k-points): from 8 s (bands at 8 k-points) to 24 s (bands at 122 k-points) on 16 vCPUs (AMD EPYC), summing to 69 s.", "r²SCAN single point with band energies (22 atoms, 40 k-points, bands at 5 k-points): 13 s on 4 vCPUs (AMD EPYC).", "r²SCAN single point with Berry-phase polarisation, 39 runs (44 atoms, 48 k-points): 21 to 50 s each on 16 vCPUs (AMD EPYC), summing to 23 min.", "The learned potential PET-OMat, screening of polarisation-switching paths (44 atoms, 6 paths): 55 s on 4 vCPUs (Intel Xeon).", "r²SCAN single point with Berry-phase polarisation, 2 runs (44 atoms, 48 k-points): 3.2 to 4.5 min each on 16 vCPUs (AMD EPYC).", "Together these used 11 vCPU-hours."]}}